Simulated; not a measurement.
{"formula": "SrZnOTe", "space_group": "P6_3mc", "property": "elastic stiffness", "method": {"name": "r²SCAN, from the stresses under strains of about 1% with the atoms relaxed, at 0 K", "program": "dft", "known_error": "In our tests of r²SCAN on semiconductors and insulators without moments, the bulk modulus was typically 6% from the measured one (167 crystals), and the shear modulus 4%, mostly too high (57)."}, "notes": ["The constants are the independent ones, in Voigt's notation, with x along a and y in the plane of a and b.", "The first three moduli are a polycrystal's, as Hill's means of Reuss's and Voigt's bounds, and they give the sound speeds and the Debye temperature. The hydrostatic bulk modulus is a single crystal's, in the limit of zero pressure. The minimum conductivity is Cahill's estimate of what vibrations alone would carry in the same solid fully disordered, at high temperature, and isn't the crystal's.", "An elastically stable crystal can still have unstable vibrations.", "The values leave out spin–orbit coupling.", "The remaining notes are on the crystal's structure and ground state.", "The gap of an oxide of Zn, Cd, In or tetravalent Sn in r²SCAN is often half the real one.", "With spin–orbit coupling a gap in r²SCAN is usually too narrow, so it needn't be nearer the real one than the gap without."], "values": {"bulk_modulus_GPa": 51.7, "shear_modulus_GPa": 27.1, "young_modulus_GPa": 69.2, "poisson_ratio": 0.28, "elastically_stable": true, "elastic_constants_GPa": {"C11": 102, "C12": 44.6, "C13": 26.8, "C33": 75.8, "C44": 24.0}, "density_g_per_cm3": 5.25, "hydrostatic_bulk_modulus_GPa": 50.6, "bulk_modulus_bounds_GPa": [50.6, 52.8], "shear_modulus_bounds_GPa": [26.9, 27.4], "universal_anisotropy_index": 0.14, "bulk_over_shear_modulus": 1.91, "young_moduli_along_x_y_z_GPa": [78.8, 78.8, 66.0], "linear_compressibilities_along_x_y_z_per_TPa": [5.08, 5.08, 9.6], "longitudinal_sound_speed_km_per_s": 4.09, "transverse_sound_speed_km_per_s": 2.27, "mean_sound_speed_km_per_s": 2.53, "debye_temperature_K": 263, "minimum_lattice_thermal_conductivity_W_per_m_K": 0.59}, "structure": {"cell": {"a": 4.185, "c": 12.374}, "sites": [["Sr", "2b", "1/3", "2/3", 0], ["Zn", "2a", 0, 0, 0.1993], ["O", "2a", 0, 0, 0.0463], ["Te", "2b", "1/3", "2/3", 0.2878]], "relaxed_in": "r²SCAN", "starting_structure": "a calculated one, made by putting other elements into a structure from the Materials Project or the Crystallography Open Database and relaxing it with the learned potential PET-OMat"}, "ground_state": {"method": "r²SCAN", "program": "dft", "energy_above_hull_meV_per_atom": 12, "magnetic_order": "none"}, "run_times": {"this_property": ["r²SCAN relaxation in a fixed cell for the elastic constants, 3 runs (8 atoms, 147 k-points): from 15 s (2 steps) to 23 s (4 steps) on 4 vCPUs (AMD EPYC), summing to 59 s.", "r²SCAN relaxation in a fixed cell for the elastic constants, 2 runs (8 atoms, 147 k-points, 4 steps): 20 s each on 16 vCPUs (AMD EPYC).", "Together these used 15 vCPU-minutes."]}}